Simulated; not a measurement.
{"series": "The ions of MoClₙ, in the gas", "what_changes": "the number of Cl ligands, n", "about": "These values are gathered from the members' own records, and the series may have further members that aren't given here. A pair of members is compared in the methods that have both. The methods disagree on it if two put it in opposite orders, each by more than any stated margin, and it's otherwise too close to tell if one is within that margin. Signs are counted likewise. A percentage is null where the mean size is within the margin. Agreement between methods doesn't show that they're right.", "quantities": [{"quantity": "the vertical ionisation energy, in eV", "methods_and_checks": ["Single points in PySCF, in a triple-zeta basis with diffuse functions (quadruple zeta for CCSD(T)), on ωB97X-D3(BJ) structures, with a shared spin–orbit shift and, unless the value is vertical, zero-point energy. A member may never have been made. The check that follows covers only the members that are marked as within it. On 24 measured vertical ionisation energies of transition metals' compounds (d⁰ and d¹⁰ halides and oxides, metallocenes and two carbonyls), ωB97M-V is off by a mean of 0.22 eV (2.3%), which passes the limit of 5% that was set beforehand, as do its trends."], "members": [{"member": "MoCl", "ωB97M-V": 8.03, "PBE0-D3(BJ)": 8.19, "r²SCAN-D4": 8.35, "B2GP-PLYP-D3(BJ)": 8.07, "CCSD(T)": 8.17}, {"member": "MoCl2", "ωB97M-V": 8.88, "PBE0-D3(BJ)": 8.83, "r²SCAN-D4": 8.67, "B2GP-PLYP-D3(BJ)": 8.73, "CCSD(T)": 8.78}, {"member": "MoCl3", "ωB97M-V": 9.31, "PBE0-D3(BJ)": 9.18, "r²SCAN-D4": 8.9, "B2GP-PLYP-D3(BJ)": 9.03, "CCSD(T)": 9.13}, {"member": "MoCl4", "ωB97M-V": 9.15, "PBE0-D3(BJ)": 8.98, "r²SCAN-D4": 8.7, "B2GP-PLYP-D3(BJ)": 8.69, "CCSD(T)": 8.89}, {"member": "MoCl5", "note": "ωB97M-V is 0.39 eV from CCSD(T) for this value, so the main value is unsure. CCSD(T) is unsure, since its triples move it by 0.68 eV for this value.", "ωB97M-V": 9.56, "PBE0-D3(BJ)": 9.25, "r²SCAN-D4": 8.87, "B2GP-PLYP-D3(BJ)": 8.86, "CCSD(T)": 9.17}, {"member": "MoCl6", "note": "In the reference determinant of B2GP-PLYP-D3(BJ), MoCl6⁺ at the neutral's structure is a mixture of spins (⟨S²⟩ is 0.95, against 0.75 for a pure doublet), which makes B2GP-PLYP-D3(BJ) less sure.", "ωB97M-V": 11.15, "PBE0-D3(BJ)": 10.74, "r²SCAN-D4": 10.49, "B2GP-PLYP-D3(BJ)": 11.04, "CCSD(T)": 10.95}], "agreement": {"margin": 0.05, "all methods": {"on_each_member's_sign": {"agree": 6, "disagree": 0}, "on_each_pair's_order": {"agree": 13, "disagree": 1, "too_close_to_tell": 1}}, "PBE0-D3(BJ) against ωB97M-V": {"on_each_member's_sign": {"agree": 6, "disagree": 0}, "on_each_pair's_order": {"agree": 15, "disagree": 0}, "mean_difference": -0.152, "mean_absolute_difference_as_percent_of_the_mean_size": 2.2, "mean_absolute_difference_in_changes_between_members_as_percent_of_their_mean_size": 20.6}, "r²SCAN-D4 against ωB97M-V": {"on_each_member's_sign": {"agree": 6, "disagree": 0}, "on_each_pair's_order": {"agree": 13, "disagree": 0, "too_close_to_tell": 2}, "mean_difference": -0.35, "mean_absolute_difference_as_percent_of_the_mean_size": 4.9, "mean_absolute_difference_in_changes_between_members_as_percent_of_their_mean_size": 36.2}, "B2GP-PLYP-D3(BJ) against ωB97M-V": {"on_each_member's_sign": {"agree": 6, "disagree": 0}, "on_each_pair's_order": {"agree": 13, "disagree": 1, "too_close_to_tell": 1}, "mean_difference": -0.277, "mean_absolute_difference_as_percent_of_the_mean_size": 3.1, "mean_absolute_difference_in_changes_between_members_as_percent_of_their_mean_size": 27.4}, "CCSD(T) against ωB97M-V": {"on_each_member's_sign": {"agree": 6, "disagree": 0}, "on_each_pair's_order": {"agree": 14, "disagree": 0, "too_close_to_tell": 1}, "mean_difference": -0.165, "mean_absolute_difference_as_percent_of_the_mean_size": 2.3, "mean_absolute_difference_in_changes_between_members_as_percent_of_their_mean_size": 17.7}}}, {"quantity": "the adiabatic ionisation energy, in eV", "methods_and_checks": ["Single points in PySCF, in a triple-zeta basis with diffuse functions (quadruple zeta for CCSD(T)), on ωB97X-D3(BJ) structures, with a shared spin–orbit shift and, unless the value is vertical, zero-point energy. A member may never have been made. Each ion has the lowest form that any start reached. Other isomers weren't searched for, and may lie lower. The check that follows covers only the members that are marked as within it. On 23 measured adiabatic ionisation energies of transition metals' compounds (small oxides, carbonyls, Cp compounds and three monofluorides), ωB97M-V is off by a mean of 0.22 eV (2.9%), which passes the limit of 5% that was set beforehand, as do its trends."], "members": [{"member": "MoCl", "ωB97M-V": 7.99, "PBE0-D3(BJ)": 8.14, "r²SCAN-D4": 8.31, "B2GP-PLYP-D3(BJ)": 8.03, "CCSD(T)": 8.14}, {"member": "MoCl2", "ωB97M-V": 8.69, "PBE0-D3(BJ)": 8.64, "r²SCAN-D4": 8.52, "B2GP-PLYP-D3(BJ)": 8.56, "CCSD(T)": 8.62}, {"member": "MoCl3", "ωB97M-V": 9.11, "PBE0-D3(BJ)": 8.98, "r²SCAN-D4": 8.77, "B2GP-PLYP-D3(BJ)": 8.86, "CCSD(T)": 8.98}, {"member": "MoCl4", "ωB97M-V": 8.97, "PBE0-D3(BJ)": 8.8, "r²SCAN-D4": 8.61, "B2GP-PLYP-D3(BJ)": 8.61, "CCSD(T)": 8.79}, {"member": "MoCl5", "ωB97M-V": 9.47, "PBE0-D3(BJ)": 9.17, "r²SCAN-D4": 8.88, "B2GP-PLYP-D3(BJ)": 8.88, "CCSD(T)": 9.16}, {"member": "MoCl6", "note": "MoCl6⁺ has 1 stretched or broken Mo–Cl bond (3.74 Å) and 1 new Cl–Cl contact at a bonding distance (1.98 Å). So this value isn't comparable with an intact ion's. ωB97M-V is 0.48 eV from CCSD(T) for this value, so the main value is unsure. CCSD(T) is unsure, since its triples move it by 0.71 eV for this value.", "ωB97M-V": 8.73, "PBE0-D3(BJ)": 9.1, "r²SCAN-D4": 9.54, "B2GP-PLYP-D3(BJ)": 9.51, "CCSD(T)": 9.21}], "agreement": {"margin": 0.05, "all methods": {"on_each_member's_sign": {"agree": 6, "disagree": 0}, "on_each_pair's_order": {"agree": 9, "disagree": 3, "too_close_to_tell": 3}}, "PBE0-D3(BJ) against ωB97M-V": {"on_each_member's_sign": {"agree": 6, "disagree": 0}, "on_each_pair's_order": {"agree": 12, "disagree": 2, "too_close_to_tell": 1}, "mean_difference": -0.0217, "mean_absolute_difference_as_percent_of_the_mean_size": 2.2, "mean_absolute_difference_in_changes_between_members_as_percent_of_their_mean_size": 49.3}, "r²SCAN-D4 against ωB97M-V": {"on_each_member's_sign": {"agree": 6, "disagree": 0}, "on_each_pair's_order": {"agree": 11, "disagree": 3, "too_close_to_tell": 1}, "mean_difference": -0.055, "mean_absolute_difference_as_percent_of_the_mean_size": 4.9, "mean_absolute_difference_in_changes_between_members_as_percent_of_their_mean_size": 103.5}, "B2GP-PLYP-D3(BJ) against ωB97M-V": {"on_each_member's_sign": {"agree": 6, "disagree": 0}, "on_each_pair's_order": {"agree": 9, "disagree": 3, "too_close_to_tell": 3}, "mean_difference": -0.085, "mean_absolute_difference_as_percent_of_the_mean_size": 4.1, "mean_absolute_difference_in_changes_between_members_as_percent_of_their_mean_size": 91.8}, "CCSD(T) against ωB97M-V": {"on_each_member's_sign": {"agree": 6, "disagree": 0}, "on_each_pair's_order": {"agree": 11, "disagree": 2, "too_close_to_tell": 2}, "mean_difference": -0.01, "mean_absolute_difference_as_percent_of_the_mean_size": 2.5, "mean_absolute_difference_in_changes_between_members_as_percent_of_their_mean_size": 56.2}}}, {"quantity": "the adiabatic electron affinity, in eV", "methods_and_checks": ["Single points in PySCF, in a triple-zeta basis with diffuse functions (quadruple zeta for CCSD(T)), on ωB97X-D3(BJ) structures, with a shared spin–orbit shift and, unless the value is vertical, zero-point energy. A member may never have been made. Each ion has the lowest form that any start reached. Other isomers weren't searched for, and may lie lower. The check that follows covers only the members that are marked as within it. On 36 measured adiabatic electron affinities of transition metals' compounds (mostly oxides and carbonyls, with only two halides), ωB97M-V is off by a mean of 0.20 eV (9.8%), which passes the limit of 12% that was set beforehand, as do its trends."], "members": [{"member": "MoCl", "note": "The quintet of MoCl⁻ lies too close to its septet to be sure of its spin.", "ωB97M-V": 1.12, "PBE0-D3(BJ)": 1.14, "r²SCAN-D4": 1.17, "B2GP-PLYP-D3(BJ)": 1.08, "CCSD(T)": 1.23}, {"member": "MoCl2", "ωB97M-V": 2.35, "PBE0-D3(BJ)": 2.38, "r²SCAN-D4": 2.34, "B2GP-PLYP-D3(BJ)": 2.36, "CCSD(T)": 2.45}, {"member": "MoCl3", "ωB97M-V": 2.52, "PBE0-D3(BJ)": 2.4, "r²SCAN-D4": 2.31, "B2GP-PLYP-D3(BJ)": 2.39, "CCSD(T)": 2.48}, {"member": "MoCl4", "ωB97M-V": 2.92, "PBE0-D3(BJ)": 2.69, "r²SCAN-D4": 2.51, "B2GP-PLYP-D3(BJ)": 2.66, "CCSD(T)": 2.83}, {"member": "MoCl5", "ωB97M-V": 4.39, "PBE0-D3(BJ)": 4.1, "r²SCAN-D4": 3.89, "B2GP-PLYP-D3(BJ)": 3.98, "CCSD(T)": 4.2}, {"member": "MoCl6", "note": "ωB97M-V is 0.36 eV from CCSD(T) for this value, so the main value is unsure. CCSD(T) is unsure, since its triples move it by 0.65 eV for this value.", "ωB97M-V": 5.13, "PBE0-D3(BJ)": 4.72, "r²SCAN-D4": 4.42, "B2GP-PLYP-D3(BJ)": 4.42, "CCSD(T)": 4.77}], "agreement": {"margin": 0.05, "all methods": {"on_each_member's_sign": {"agree": 6, "disagree": 0}, "on_each_pair's_order": {"agree": 14, "disagree": 0, "too_close_to_tell": 1}}, "PBE0-D3(BJ) against ωB97M-V": {"on_each_member's_sign": {"agree": 6, "disagree": 0}, "on_each_pair's_order": {"agree": 14, "disagree": 0, "too_close_to_tell": 1}, "mean_difference": -0.167, "mean_absolute_difference_as_percent_of_the_mean_size": 6.0, "mean_absolute_difference_in_changes_between_members_as_percent_of_their_mean_size": 12.2}, "r²SCAN-D4 against ωB97M-V": {"on_each_member's_sign": {"agree": 6, "disagree": 0}, "on_each_pair's_order": {"agree": 14, "disagree": 0, "too_close_to_tell": 1}, "mean_difference": -0.298, "mean_absolute_difference_as_percent_of_the_mean_size": 10.3, "mean_absolute_difference_in_changes_between_members_as_percent_of_their_mean_size": 20.6}, "B2GP-PLYP-D3(BJ) against ωB97M-V": {"on_each_member's_sign": {"agree": 6, "disagree": 0}, "on_each_pair's_order": {"agree": 14, "disagree": 0, "too_close_to_tell": 1}, "mean_difference": -0.257, "mean_absolute_difference_as_percent_of_the_mean_size": 8.5, "mean_absolute_difference_in_changes_between_members_as_percent_of_their_mean_size": 18.2}, "CCSD(T) against ωB97M-V": {"on_each_member's_sign": {"agree": 6, "disagree": 0}, "on_each_pair's_order": {"agree": 14, "disagree": 0, "too_close_to_tell": 1}, "mean_difference": -0.0783, "mean_absolute_difference_as_percent_of_the_mean_size": 4.8, "mean_absolute_difference_in_changes_between_members_as_percent_of_their_mean_size": 12.3}}}, {"quantity": "the peak of the total cross section for ionisation by electrons, in Å²", "methods_and_checks": ["The binary-encounter-Bethe (BEB) model, on PySCF's Hartree–Fock orbitals with its threshold moved to DFT's ionisation energy, or on G₀W₀'s levels from ωB97X-D3(BJ). Both have core potentials beyond Ne. On 1 measured peak cross section of a transition metal's compound, BEB on Hartree–Fock's levels is off by 0.30 Å² (2.0%), but that is too few to judge."], "members": [{"member": "MoCl", "BEB on Hartree–Fock's levels": 9.2, "BEB on G₀W₀'s levels": 10.6}, {"member": "MoCl2", "BEB on Hartree–Fock's levels": 11.1, "BEB on G₀W₀'s levels": 12.7}, {"member": "MoCl3", "BEB on Hartree–Fock's levels": 13.3, "BEB on G₀W₀'s levels": 15.2}, {"member": "MoCl4", "BEB on Hartree–Fock's levels": 15.7, "BEB on G₀W₀'s levels": 18.2}, {"member": "MoCl5", "BEB on Hartree–Fock's levels": 18.4, "BEB on G₀W₀'s levels": 21.9}, {"member": "MoCl6", "BEB on Hartree–Fock's levels": 21.7, "BEB on G₀W₀'s levels": 25.7}], "agreement": {"BEB on G₀W₀'s levels against BEB on Hartree–Fock's levels": {"on_each_member's_sign": {"agree": 6, "disagree": 0}, "on_each_pair's_order": {"agree": 15, "disagree": 0}, "mean_difference": 2.48, "mean_absolute_difference_as_percent_of_the_mean_size": 16.7, "mean_absolute_difference_in_changes_between_members_as_percent_of_their_mean_size": 22.2}}}, {"quantity": "the mean static electronic polarisability, in Å³", "methods_and_checks": ["ωB97M-V without its VV10 term, in PySCF, with all electrons in x2c-TZVPPall and diffuse functions. The polarisability is the electronic part alone, from the dipole in small static fields. The check that follows covers only the members that are marked as within it. On 16 measured polarisabilities (of hydrides, halides, three metallocenes and OsO4), ωB97M-V is off by a mean of 0.31 Å³ (3.6%), which passes the limit of 6% that was set beforehand, as do its trends."], "members": [{"member": "MoCl", "ωB97M-V": 10.2}, {"member": "MoCl2", "ωB97M-V": 10.7}, {"member": "MoCl3", "ωB97M-V": 12.4}, {"member": "MoCl4", "ωB97M-V": 15.2}, {"member": "MoCl5", "ωB97M-V": 18.4}, {"member": "MoCl6", "ωB97M-V": 22.5}]}]}